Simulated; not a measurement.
{"formula": "Sc3CrB7", "space_group": "Cmcm", "property": "Bader charges", "method": {"name": "r²SCAN, with Bader's analysis of the density", "program": "our DFT code", "known_error": "In our tests on over 100 crystals, our DFT code's and VASP's mean charges of an element differed by 0.01 e in the median, and by about 0.3 e at most, in perchlorates, where our DFT code's match a calculation with all the electrons."}, "notes": ["Sites are numbered by element in the order of the structure's list, and are given only where an element's atoms differ by 0.05 e or more.", "A Bader charge is not an oxidation state: in a salt it's usually smaller, and in an alloy it also counts how the atoms share the space.", "Our own script averages the atoms' charges, and gives any maximum of the density on a bond between two like atoms of a non-metal or metalloid to those atoms.", "Electrons between the atoms, as in an electride, count as an atom's unless the density has a maximum there.", "The remaining notes are on the crystal's structure and ground state.", "r²SCAN puts the magnetic metals Cr, Fe and Co too low in energy beside many of their compounds, so one that has been made can seem unstable, most of all where that element is among its competing phases.", "r²SCAN can give a metal moments that are too large, or that the real one lacks, and can choose the wrong order."], "values": {"mean_charges_e": {"Sc": 1.61, "Cr": 0.89, "B": -0.82}, "charges_of_unlike_sites_e": {"B1": -1.14, "B2": -0.84, "B3": -0.73, "B4": -0.71}, "mean_basin_volumes_Å3": {"Sc": 9.7, "Cr": 9.1, "B": 10.2}}, "structure": {"cell": {"a": 3.275, "b": 14.91, "c": 8.987}, "sites": [["Sc", "4c", 0, 0.2438, 0.25], ["Sc", "8f", 0, 0.1063, 0.5566], ["Cr", "4c", 0, 0.0509, 0.25], ["B", "4c", 0, 0.4479, 0.25], ["B", "8f", 0, 0.2721, 0.5331], ["B", "8f", 0, 0.368, 0.6501], ["B", "8f", 0, 0.4825, 0.5939]], "relaxed_in": "r²SCAN", "starting_structure": "a calculated one from the Alexandria database"}, "ground_state": {"method": "r²SCAN", "program": "our DFT code", "energy_above_hull_meV_per_atom": 4, "magnetic_order": "antiferromagnetic"}, "run_times": {"this_property": ["Our DFT code, r²SCAN single point with Bader charges (44 atoms, 384 k-points, spin-polarised): 2.4 min on 16 vCPUs (AMD EPYC)."]}}